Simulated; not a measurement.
{"formula": "Cs3AuSi4", "space_group": "Pmmn", "property": "effective masses", "method": {"name": "r²SCAN without spin–orbit coupling or phonons, as the bare bands' conductivity masses, averaged over each edge's carriers at 300 K", "program": "The DFT code and BoltzTraP2 26.3.1", "known_error": "In our tests against HSE06 with spin–orbit coupling, r²SCAN's mean masses were 8% off for the electrons of 12 semiconductors and 13% off for the holes of nine, which were mostly too light."}, "notes": ["A carrier's mass is the harmonic mean over directions.", "The distance to the next band is the least at one k-point, among the states within 0.1 eV of the edge.", "Spin–orbit coupling on its heavy atoms can change the masses markedly.", "Coordinates of k are in the reciprocal axes of the conventional cell.", "The remaining notes are on the crystal's structure and ground state.", "In an intermetallic compound, boride, carbide or silicide of a transition metal, the gap in r²SCAN can be too wide as well as too narrow."], "values": {"electron_mass_mₑ": 0.64, "electron_masses_by_direction_mₑ": {"along c": 0.36, "along b": 1.0, "along a": 1.0}, "electron_density_of_states_mass_mₑ": 1.2, "effective_density_of_conduction_states_at_300_K_per_cm3": 3.2e+19, "conduction_bottom_at": "zone-boundary point k = (0.5, 0.5, 0)", "distance_to_the_next_conduction_band_eV": 0.0, "hole_mass_mₑ": 0.54, "hole_masses_by_direction_mₑ": {"along c": 0.21, "along a": 1.5, "along b": 26}, "hole_density_of_states_mass_mₑ": 2.4, "effective_density_of_valence_states_at_300_K_per_cm3": 9.4e+19, "valence_top_at": "near k = (0.24, 0, 0)", "distance_to_the_next_valence_band_eV": 0.0}, "structure": {"origin_choice": 2, "cell": {"a": 7.272, "b": 13.105, "c": 5.953}, "sites": [["Cs", "2a", 0.25, 0.25, 0.0661], ["Cs", "4e", 0.25, 0.0195, 0.6491], ["Au", "2b", 0.25, 0.75, 0.7984], ["Si", "4e", 0.25, 0.6525, 0.1642], ["Si", "4f", 0.5757, 0.25, 0.57]], "relaxed_in": "r²SCAN", "starting_structure": "a calculated one, made by putting other elements into a structure from the Materials Project or the Crystallography Open Database and relaxing it with the learned potential PET-OMat"}, "ground_state": {"method": "r²SCAN", "program": "dft", "energy_above_hull_meV_per_atom": 0, "magnetic_order": "none"}, "notes_on_the_results": {"notes": ["Two bands meet at the conduction bottom, to within 5 meV."]}, "run_times": {"this_property": ["r²SCAN single point with band energies, 6 runs (16 atoms, 18 k-points): from 11 s (bands at 28 k-points) to 26 s (bands at 320 k-points) on 16 vCPUs, summing to 99 s.", "r²SCAN single point with band energies (16 atoms, 18 k-points, bands at 1 k-point): 12 s on 4 vCPUs (Intel Xeon).", "BoltzTraP2, band interpolation and Boltzmann transport (16 atoms, 8 bands, 635 irreducible k-points): 21 s on 4 vCPUs (AMD EPYC).", "Together these used 29 vCPU-minutes."]}}